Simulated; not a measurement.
{"formula": "Ba4HfO6", "space_group": "R-3c", "property": "barrier to an ion's migration", "of": {"ion": "O", "charge": -2, "mechanism": "vacancy", "path": "the easiest"}, "method": {"name": "r²SCAN in a supercell, on paths from nudged elastic bands in the learned potential PET-MAD", "program": "The DFT code, with UPET 0.3.1 and ASE 3.30 for the paths", "known_error": "For doubly charged ions in crystals without moments we have compared only four barriers with measurements, which plain r²SCAN missed by 0.1 to 0.3 eV, three of them too low."}, "notes": ["The barrier is the least energy, above the lowest form of one isolated vacancy, at which the hops that were found join into an endless path. The energy to make the vacancy, its binding to other defects, and zero-point motion are left out.", "The supercell has 66 atoms and repeats every 10.4 Å, with the crystal's lattice held. The vacancy is made by removing O²⁻, against a uniform background charge, so no polaron goes with it.", "The potential's own figures come from structures that the learned potential PET-MAD relaxed and DFT didn't. The potential was trained on r²SCAN, and has no notion of charge.", "The search follows a limited number of forms and hops, and can miss a lower path.", "Fixed settings of the search for hops, unless a run says otherwise: BFGS relaxes the defect's forms to 0.015 eV/Å or for 150 steps, whichever comes first. Each hop is first relaxed halfway along, in up to 5 of the roomiest ways past the atoms in between. Only hops that may bear on a barrier, and a few more, get a band, by one of those ways. Another way gets one only if its middle lies below that band's top, so a lower way can be missed. A band starts with 5 to 9 images between its ends, and has springs of 1 eV/Å² and the improved tangent. FIRE moves it to 0.3 eV/Å or for 25 steps, and then, with its top image climbing and looser limits for the others, to 0.04 eV/Å or for 80 steps. A band that passes a resting place is split there. A top image that hasn't settled is then moved on its own, by BFGS. A hop is given up if its ends relax to other places, if over 0.12 eV/Å is left on its top image, or if an atom jumps over 2.2 Å between images. In a larger cell BFGS relaxes each form and saddle to 0.01 eV/Å or for 110 steps, with a saddle kept from moving along its unstable mode, or along its band if none is found. It counts as lost there if its fastest atom's distance to one of its 4 nearest neighbours changes by over 0.3 Å. Any band still running 120 minutes into the search is stopped, and so is any relaxation at 180 minutes.", "Fixed settings of the denser bands in PET-MAD: up to 12 hops that still have no saddle, and may decide the easiest path or the barrier that was asked for, get such bands from two starts, and keep the lower. Those have 7 to 35 images between their ends, whatever number the run has set, and springs of 5 eV/Å². FIRE moves them whole for up to 250 steps, and only then do their top images climb, by BFGS. They are given up 220 minutes into the search, and in this potential the search's other two limits on time are 180 minutes longer than usual.", "Fixed settings of DFT's correction of a hop: it takes up to 10 quasi-Newton steps, which start from the potential's force constants and move no atom over 0.2 Å. They end once the next is predicted to change the energy by under 0.02 eV, or 0.06 after the last that is allowed, and that change is added. A saddle whose first forces reach 0.15 eV/Å (rms) is also tested by a step off it, if any step is left.", "The values leave out spin–orbit coupling.", "The remaining notes are on the crystal's structure and ground state.", "The gap in r²SCAN is typically 20 to 30% too narrow, by our tests."], "values": {"barrier_eV": 0.42, "path_crosses_the_crystal": "in all three directions", "hops_calculated_in_DFT": [{"between": "two O sites", "length_Å": 3.63, "saddle_above_the_lowest_form_eV": 0.3}, {"between": "two O sites", "length_Å": 3.01, "saddle_above_the_lowest_form_eV": 0.42}, {"between": "two O sites", "length_Å": 2.99, "direction": "in the ab plane", "saddle_above_the_lowest_form_eV": 0.5}], "neighbours_of_the_moving_ion": {"at_the_limiting_saddle": "1 Hf at 1.96 Å and 2 Ba at 2.50 Å", "nearest_other_atom_there": "O at 2.82 Å", "nearest_Hf_there_had_they_not_moved": "1.70 Å", "nearest_Hf_when_it_is_on_its_lattice_site": "1 at 2.12 Å"}, "by_the_learned_potential_alone": {"barrier_without_size_correction_eV": 0.52, "energies_along_the_limiting_hop_without_size_correction_eV": [0.0, 0.12, 0.38, 0.52, 0.37, 0.14, 0.01], "limiting_hop_bows_by_Å": 0.2}}, "structure": {"cell": {"a": 10.391, "c": 12.909}, "sites": [["Ba", "6a", 0, 0, 0.25], ["Ba", "18e", 0.3612, 0, 0.25], ["Hf", "6b", 0, 0, 0], ["O", "36f", 0.0229, 0.1762, 0.4043]], "relaxed_in": "r²SCAN", "starting_structure": "a calculated one from the Alexandria database"}, "ground_state": {"method": "r²SCAN", "program": "dft", "energy_above_hull_meV_per_atom": 58, "magnetic_order": "none"}, "notes_on_the_results": {"notes": ["The barrier isn't corrected for the strain between the defect and its periodic copies, which is often worth 0.1 eV. The potential's correction, from a cell of 198 atoms (16.6 Å), wasn't applied, since its energies shift there against each other by up to 0.10 eV, which for an anion's vacancy may come from a change of its charge in the potential, and not from strain. With the larger cell's energies, the potential's own barrier would go from 0.52 to 0.44 eV. No elastic band was run there, and its forms and saddles were only relaxed again, so one of them may have turned into another.", "On the potential's vacancy and saddle, r²SCAN found forces of 0.07 eV/Å (rms). Relaxing them in r²SCAN moved atoms by up to 0.05 Å. That took 1 step for the vacancy and 1 step for the saddle.", "Of 7 candidate hops, the potential has a finished band for 6. With no correction for the cell's size, it has the limiting hop's top at 0.52 eV. The lowest hops that this calculation left to the potential are one of 3.26 Å, with its top at 1.09 eV; one of 4.00 Å, at 1.71 eV; one of 4.09 Å along ⟨201⟩, at 2.06 eV. Those with no finished band include one of 4.24 Å, whose roughly relaxed middle lies at 3.76 eV.", "In the supercell the potential has 0.52 eV for the saddle that limits its own easiest path, and on the same structures, with no atom moved, a second potential, PET-OMat, has 0.60 eV."]}, "run_times": {"this_property": ["The learned potential PET-MAD, relaxations and nudged elastic bands for a vacancy's hops, then single points of the smaller cell in PET-OMat (65 atoms, at least 6 paths, minima and saddles relaxed again with 197 atoms): 3.8 min on 16 vCPUs (AMD EPYC).", "The learned potential PET-MAD, finite-difference Hessian to precondition DFT's steps, 4 runs (65 atoms): 38 to 65 s each on 4 vCPUs, summing to 3.2 min.", "r²SCAN single point, 8 runs (65 atoms, 1 k-point, charged cell): 16 to 29 s each on 4 vCPUs (AMD EPYC), summing to 3.0 min.", "Together these used 85 vCPU-minutes."]}}